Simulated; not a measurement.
{"formula": "LiCuMgS2", "space_group": "Pccm", "property": "refractive index and optical absorption", "method": {"name": "r²SCAN by independent particles, moved to HSE06's gap, without excitons, local fields, phonons or spin–orbit coupling", "program": "dft", "known_error": "In our tests on 54 crystals with direct gaps over 1.2 eV, it missed the refractive index measured below the gap by 3% on average, while Abbe numbers were about a quarter too high, and absorption near the edge was often only half the measured."}, "notes": ["The onsets share the error of HSE06's gap. In our tests on 80 compounds of Cu or Ag, HSE06 missed the measured gap by 0.35 eV on average, and was usually too narrow.", "The remaining notes are on the crystal's structure and ground state.", "r²SCAN puts Cu's and Ag's filled d levels too high, so such a compound's gap is typically 0.6 to 1.1 eV too narrow, and can close."], "structure": {"cell": {"a": 5.349, "b": 5.668, "c": 6.347}, "sites": [["Li", "2e", 0, 0, 0.25], ["Cu", "2d", 0.5, 0, 0], ["Mg", "2h", 0.5, 0.5, 0.25], ["S", "4q", 0.2326, 0.2767, 0]], "relaxed_in": "r²SCAN", "starting_structure": "a calculated one from the Alexandria database"}, "values": {"refractive_index_at_long_wavelengths": 2.13, "electronic_permittivity": 4.52, "refractive_index_at_589_nm": 2.21, "refractive_index_at_589_nm_by_polarisation": {"along a": 2.19, "along b": 2.23, "along c": 2.22}, "birefringence_at_long_wavelengths": 0.032, "birefringence_at_589_nm": 0.035, "abbe_number": 18, "onset_of_direct_absorption_at_1_per_μm_eV": 3.65, "onset_above_band_gap_eV": 0.45, "onset_of_direct_absorption_at_10_per_μm_eV": 4.41, "direct_absorption_at_589_nm_per_μm": 0, "efficiency_of_an_ideal_solar_cell_0.5_μm_thick_by_direct_absorption_percent": 0.8}, "ground_state": {"method": "r²SCAN", "program": "dft", "energy_above_hull_meV_per_atom": 87, "magnetic_order": "none"}, "notes_on_the_results": {"notes": ["Every transition is moved up by 0.91 eV, which makes the least direct gap 3.44 eV, as in HSE06. The band gap in HSE06 is 3.20 eV, and without phonons nothing is absorbed between the two.", "The transition across r²SCAN's least direct gap, at Γ, is weak: its Kane energy 2|p|²/m is 0.37 eV, as a mean over polarisations (0.00 along a, 1.1 along b and 0.00 along c). The first transition at that point whose mean Kane energy is 1 eV or more lies 1.14 eV higher.", "Some polarisation reaches 1 per μm at 3.51 eV, and at 3.82 eV all of them do, a spread of 0.31 eV. By axis, it is first reached at 3.62 eV along a, 3.51 eV along b and 3.82 eV along c.", "Up to 10 eV, the mean ε₂, smoothed by 0.1 eV, has peaks of 6.4 at 5.2 eV, 6.5 at 6.3 eV and 6.0 at 9.6 eV.", "Sunlight (AM1.5G) offers 1.1 mA/cm² above the band gap of 3.20 eV, of which a film 500 nm thick on a mirror, with no reflection at its front, absorbs 0.3 by direct transitions. With only the radiative loss of a perfect absorber with that gap, a film's efficiency would be 0.8%."]}, "run_times": {"this_property": ["HSE06 single point with band energies (10 atoms, 54 k-points, bands at 3 k-points): 7 s on 16 vCPUs (AMD EPYC).", "r²SCAN single point with independent-particle optics (10 atoms, 96 k-points, 48-point k-mesh for the optics, 82 bands, k·p interpolation between the k-points): 64 s on 4 vCPUs (Intel Xeon).", "r²SCAN single point with independent-particle optics (10 atoms, 96 k-points, 1 k-point for the optics, 19 empty bands): 21 s on 4 vCPUs (Intel Xeon).", "Together these used 7.5 vCPU-minutes."]}}